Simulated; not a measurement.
{"formula": "C12H11N3O2", "space_group": "P-1", "property": "refractive index and optical absorption", "method": {"name": "r²SCAN+rVV10 by independent particles, moved to HSE06's gap, without excitons, local fields, phonons or spin–orbit coupling", "program": "dft", "known_error": "In our tests on three crystals of molecules or rare-gas atoms the refractive index was 6 to 9% too high, partly because their relaxed cells are denser than the measured ones."}, "notes": ["Local fields, which are strong in a molecule or a molecular ion, would lower the index most along its bonds, and can halve the birefringence, though they hardly changed a carbonate's.", "The onsets rest on HSE06's gap, which is too narrow in such crystals, and leave out excitons, which lower a real edge and so take back much of that error, or reverse it. In our two tests, that gap lay 0.3 and 0.4 eV above the measured edge of absorption.", "Coordinates of k are in the reciprocal axes of the conventional cell.", "The remaining notes are on the crystal's structure and ground state.", "In a crystal of molecules, the gap in r²SCAN+rVV10 was typically 35 to 45% narrower than by G₀W₀ in our tests."], "values": {"refractive_index_at_long_wavelengths": 1.83, "electronic_permittivity": 3.44, "refractive_index_at_589_nm": 1.91, "refractive_index_at_589_nm_by_polarisation": {"at 20° from b": 1.51, "at 49° from a": 1.91, "at 40° from c": 2.32}, "birefringence_at_long_wavelengths": 0.654, "birefringence_at_589_nm": 0.811, "abbe_number": 13, "onset_of_direct_absorption_at_1_per_μm_eV": 3.64, "onset_above_band_gap_eV": 0.03, "onset_of_direct_absorption_at_10_per_μm_eV": 3.8, "direct_absorption_at_589_nm_per_μm": 0, "efficiency_of_an_ideal_solar_cell_0.5_μm_thick_by_direct_absorption_percent": 0.7}, "structure": {"cell": {"a": 6.617, "b": 7.08, "c": 11.157, "alpha": 85.76, "beta": 83.11, "gamma": 88.63}, "sites": [["C", "2i", 0.0574, 0.435, 0.3296], ["C", "2i", 0.0639, 0.4584, 0.204], ["C", "2i", 0.1658, 0.9142, 0.0855], ["C", "2i", 0.2064, 0.885, 0.3692], ["C", "2i", 0.2249, 0.3641, 0.3824], ["C", "2i", 0.2412, 0.4118, 0.1314], ["C", "2i", 0.3383, 0.8569, 0.1523], ["C", "2i", 0.3664, 0.8405, 0.2731], ["C", "2i", 0.4039, 0.3157, 0.31], ["C", "2i", 0.4098, 0.3409, 0.1841], ["C", "2i", 0.4185, 0.7648, 0.639], ["C", "2i", 0.4252, 0.2148, 0.7284], ["H", "2i", 0.0683, 0.4851, 0.8361], ["H", "2i", 0.0259, 0.847, 0.1273], ["H", "2i", 0.081, 0.5299, 0.6137], ["H", "2i", 0.1414, 0.0672, 0.0875], ["H", "2i", 0.1285, 0.9157, 0.5496], ["H", "2i", 0.1989, 0.8806, -0.0086], ["H", "2i", 0.2181, 0.3409, 0.4798], ["H", "2i", 0.2484, 0.4284, 0.0335], ["H", "2i", 0.2902, 0.8106, 0.7021], ["H", "2i", 0.3379, 0.2405, 0.6532], ["H", "2i", 0.4528, 0.6971, 0.8727], ["O", "2i", 0.0377, 0.9474, 0.345], ["O", "2i", 0.4876, 0.1856, 0.9142], ["N", "2i", 0.2398, 0.862, 0.4874], ["N", "2i", 0.3358, 0.2313, 0.8379], ["N", "2i", 0.4124, 0.7832, 0.5239]], "relaxed_in": "r²SCAN+rVV10", "starting_structure": "a measured one from the Crystallography Open Database"}, "ground_state": {"method": "r²SCAN+rVV10", "program": "dft", "energy_above_hull_meV_per_atom": 289, "magnetic_order": "none"}, "notes_on_the_results": {"notes": ["Every transition is moved up by 0.76 eV, which makes the least direct gap 3.63 eV, as in HSE06. The band gap in HSE06 is 3.61 eV, and without phonons nothing is absorbed between the two.", "The transition across r²SCAN+rVV10's least direct gap, at a point near k = (0.36, 0.5, 0.19), is weak: its Kane energy 2|p|²/m is 0.12 eV, as a mean over polarisations. The first transition at that point whose mean Kane energy is 1 eV or more lies 0.22 eV higher.", "Some polarisation reaches 1 per μm at 3.63 eV, but from 4.18 to 4.46 eV none does, and only at 4.59 eV do they all. The first polarisation lies at 35° from a and the last at 35° from b, 83° apart. In between, the strongest absorption falls back to 0.00 per μm, at 4.30 eV.", "Up to 11 eV, the mean ε₂, smoothed by 0.1 eV, has 7 peaks, of which the lowest in energy and the most prominent are 10 at 3.9 eV, 2.1 at 4.9 eV, 4.6 at 6.3 eV and 2.1 at 7.0 eV.", "The mean indices, the absorption, its onsets and the efficiency are from n and k averaged over the three principal polarisations, whose permittivities are the eigenvalues of the complex tensor. The electronic permittivity is the mean of those eigenvalues in the static limit, and so needn't be the mean index squared.", "At photon energies where a polarisation has a negative ε₁ and an ε₂ under 0.05, it reflects light and hardly absorbs it, so its k counts as zero in the absorption, the onsets and the efficiency.", "The remaining notes are on the crystal's structure and ground state.", "Its volume ends 8% smaller than in the measured structure from which it began. The calculation leaves out thermal and zero-point expansion."]}, "run_times": {"this_property": ["HSE06 single point with band energies (56 atoms, 24 k-points, bands at 6 k-points): 44 s on 32 vCPUs (Intel Xeon).", "r²SCAN+rVV10 single point with independent-particle optics (56 atoms, 36 k-points, 18-point k-mesh for the optics, 216 bands, k·p interpolation between the k-points): 41 s on 16 vCPUs (Intel Xeon).", "r²SCAN+rVV10 single point with independent-particle optics (56 atoms, 36 k-points, 1 k-point for the optics, 77 empty bands): 36 s on 16 vCPUs (Intel Xeon).", "Together these used 44 vCPU-minutes."]}}